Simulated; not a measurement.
{"formula": "KCoF3", "space_group": "Pm-3m", "property": "a calculation that gave no result", "of": "the electronic and static permittivities, Born charges and optical vibrations at Γ", "method": {"name": "the dielectric response, starting from the crystal as relaxed in HSEsol", "program": "our DFT code", "in_general": "Perturbation theory gives the electronic permittivity and Born charges, without dispersion corrections. Where it can't take the ground state's functional, the crystal is relaxed in another. Harmonic vibrations give the ions' part. Against measurements, r²SCAN's electronic permittivity was typically 5% off (HSE06's 2%), at worst 31% high or 66% low, and the top frequency 3%. Across 120 crystals, r²SCAN's static permittivity was typically 4% off below 20, and 21% above. Our DFT code gives the electrons' response and force constants. A repeat uses VASP. Our own scripts take slopes where VASP gives only forces or Berry phases, impose symmetry and sum rules, find the modes, and apply Gonze and Lee's formulas."}, "notes": ["Its times may leave out other runs that it had begun."], "structure": {"cell": {"a": 4.026}, "sites": [["K", "1a", 0, 0, 0], ["Co", "1b", 0.5, 0.5, 0.5], ["F", "3c", 0, 0.5, 0.5]], "relaxed_in": "HSEsol", "starting_structure": "a measured one from the Crystallography Open Database"}, "notes_on_the_results": {"notes": ["It stopped with an error."]}, "run_times": {"this_calculation": ["Our DFT code, HSEsol DFPT Γ-point phonons with their ground state, stopped by an error (10 atoms, 4×4×4 k-mesh, spin-polarised): 17 s on 16 vCPUs (AMD EPYC).", "Our DFT code, HSEsol single point (10 atoms, 4×4×4 k-mesh, spin-polarised): 52 s on 16 vCPUs (AMD EPYC).", "Together these used 18 vCPU-minutes."]}}